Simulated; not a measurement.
{"formula": "Pr(HF)(BF4)2F", "space_group": "P2_1/m", "property": "barrier to an ion's migration", "of": {"ion": "Pr", "charge": 3, "mechanism": "interstitial", "path": "the easiest"}, "method": {"name": "a search for hops in the learned potential PET-OMat, which gave no path to be calculated in r²SCAN", "program": "UPET 0.3.1 and ASE 3.30", "known_error": "For insulators' own interstitials we have compared only four barriers with measurements, and plain r²SCAN was 0.2 to 0.4 eV too low for F in three fluorites, and 0.06 for Ag in AgBr."}, "notes": ["Within one search, any second potential only recalculates the energies, with no atom moved, and its figures aren't given here.", "The remaining notes are on the crystal's structure and ground state.", "Pr is calculated as trivalent, with its 4f electrons held in the core, so their moment and levels are left out. Its PAW file is pslibrary's, regenerated with an added f projector that was set by agreement with VASP.", "Pr's filled 4f level can really lie above the anions' bands, and narrow the gap greatly.", "The gap in r²SCAN is usually too narrow, unless a real 4f level lies inside it."], "structure": {"cell": {"a": 7.192, "b": 5.928, "c": 8.756, "beta": 112.88}, "sites": [["Pr", "2e", 0.2357, 0.25, 0.1582], ["B", "2e", 0.4219, 0.25, 0.8107], ["B", "2e", 0.739, 0.25, 0.5493], ["H", "2e", 0.9453, 0.25, 0.3636], ["F", "2a", 0, 0, 0], ["F", "2e", 0.2809, 0.25, 0.8868], ["F", "2e", 0.33, 0.25, 0.6428], ["F", "2e", 0.5757, 0.25, 0.3959], ["F", "2e", 0.9192, 0.25, 0.525], ["F", "2e", 0.9522, 0.25, 0.2561], ["F", "4f", 0.2695, 0.5575, 0.3605], ["F", "4f", 0.4527, 0.5573, 0.1322]], "relaxed_in": "r²SCAN", "starting_structure": "a calculated one from the Materials Project"}, "values": {"barrier_eV": null}, "ground_state": {"method": "r²SCAN", "program": "our DFT code", "energy_above_hull_meV_per_atom": 0, "magnetic_order_without_4f_moments": "none"}, "notes_on_the_results": {"notes": ["No barrier is given, since in the learned potential PET-OMat the atoms round the interstitial rearrange too far for it to be followed from site to site. That rests on structures that the potential relaxed and DFT didn't."]}, "run_times": {"this_property": ["The learned potential PET-OMat, relaxations and nudged elastic bands for an interstitial's hops, unfinished (57 atoms): 79 s on 16 vCPUs (Intel Xeon)."]}}